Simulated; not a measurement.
{"series": "CH3CH* + O* → CH3C* + OH*, on the clean faces of conductors", "what_changes": "the face", "about": "These values are gathered from the members' own records, and the series may have further members that aren't given here. A pair of members is compared in the methods that have both. The methods disagree on it if two put it in opposite orders, each by more than any stated margin, and it's otherwise too close to tell if one is within that margin. Signs are counted likewise. A percentage is null where the mean size is within the margin. Agreement between methods doesn't show that they're right.", "quantities": [{"quantity": "the reaction's energy, in eV", "methods_and_checks": ["Plane-wave PAW DFT. rev-vdW-DF2 made the structures and vibrations, from starts that learned potentials proposed, and r²SCAN+rVV10, optB88-vdW and RPBE are single points on those structures. optB88-vdW is close kin to rev-vdW-DF2, so their agreement shows little, and RPBE has no dispersion, so it binds large fragments too weakly. A star marks what is adsorbed. Each fragment is alone in its cell on a clean face, where a film that grows is crowded and rough. Energies are electronic, with no zero-point energy unless they say so. Against 9 binding energies of H, O and small molecules on Ru, Rh and Ir, derived from measurements, the mean absolute error was 0.33 eV (29% of the mean size) in rev-vdW-DF2, 0.49 (43%) in r²SCAN+rVV10, 0.33 (29%) in optB88-vdW and 0.29 (25%) in RPBE. In rev-vdW-DF2, all of them were too strong. RPBE's error is mostly that of NH₃ and two alkanes, which it binds too weakly or not at all. In rev-vdW-DF2, 7 differences between them of over 0.2 eV (0.61 on average) were 25% off, and 100% had the right sign. So rev-vdW-DF2 missed our pass mark (0.2 eV and 25%, with differences under 50% off and 85% right in sign). Trends between faces are barely tested. No measured case had a halogen, a precursor or a large ligand, or was on Mo or a compound."], "members": [{"member": "Co(0001)", "rev-vdW-DF2": -0.28, "r²SCAN+rVV10": -0.36, "optB88-vdW": -0.3, "RPBE": -0.29}, {"member": "Cu(111)", "rev-vdW-DF2": -0.39, "r²SCAN+rVV10": -0.38, "optB88-vdW": -0.37, "RPBE": -0.4}, {"member": "Ir(100)", "rev-vdW-DF2": -0.84, "r²SCAN+rVV10": -0.96, "optB88-vdW": -0.74, "RPBE": -0.81}, {"member": "Ir(111)", "rev-vdW-DF2": -0.72, "optB88-vdW": -0.66, "RPBE": -0.76}, {"member": "Ir(211)", "rev-vdW-DF2": -0.28, "r²SCAN+rVV10": -0.36, "optB88-vdW": -0.21, "RPBE": -0.16}, {"member": "Mo(110)", "rev-vdW-DF2": 0.37, "r²SCAN+rVV10": 0.34, "optB88-vdW": 0.35, "RPBE": 0.26}, {"member": "Mo(111)", "rev-vdW-DF2": 0.0, "r²SCAN+rVV10": -0.06, "optB88-vdW": 0.08, "RPBE": 0.0}, {"member": "Mo(321)", "rev-vdW-DF2": -0.01, "r²SCAN+rVV10": 0.02, "optB88-vdW": 0.0, "RPBE": -0.03}, {"member": "Ni(111)", "rev-vdW-DF2": -0.41, "r²SCAN+rVV10": -0.49, "optB88-vdW": -0.43, "RPBE": -0.41}, {"member": "Pt(111)", "rev-vdW-DF2": -0.79, "r²SCAN+rVV10": -0.81, "optB88-vdW": -0.75, "RPBE": -0.88}, {"member": "Rh(100)", "rev-vdW-DF2": -0.84, "r²SCAN+rVV10": -0.83, "optB88-vdW": -0.84, "RPBE": -0.91}, {"member": "Rh(111)", "rev-vdW-DF2": -0.5, "r²SCAN+rVV10": -0.56, "optB88-vdW": -0.5, "RPBE": -0.45}, {"member": "Rh(211)", "rev-vdW-DF2": -0.7, "r²SCAN+rVV10": -0.82, "optB88-vdW": -0.62, "RPBE": -0.61}, {"member": "Ru(0001)", "rev-vdW-DF2": 0.0, "r²SCAN+rVV10": 0.02, "optB88-vdW": -0.02, "RPBE": -0.02}, {"member": "Ru(10-11)", "rev-vdW-DF2": -0.34, "r²SCAN+rVV10": -0.42, "optB88-vdW": -0.33, "RPBE": -0.2}, {"member": "Ru(10-15)", "rev-vdW-DF2": -0.18, "r²SCAN+rVV10": -0.23, "optB88-vdW": -0.07, "RPBE": 0.02}, {"member": "W(110)", "rev-vdW-DF2": 0.35, "r²SCAN+rVV10": 0.34, "optB88-vdW": 0.31, "RPBE": 0.23}]}, {"quantity": "the barrier, as the rise from the reactants to the highest of them, the top and the products, in eV", "methods_and_checks": ["Plane-wave PAW DFT. rev-vdW-DF2 made the structures and vibrations, from starts that learned potentials proposed, and r²SCAN+rVV10, optB88-vdW and RPBE are single points on those structures. optB88-vdW is close kin to rev-vdW-DF2, so their agreement shows little, and RPBE has no dispersion, so it binds large fragments too weakly. A star marks what is adsorbed. Each fragment is alone in its cell on a clean face, where a film that grows is crowded and rough. Energies are electronic, with no zero-point energy unless they say so. Against 15 barriers of small molecules on Ru, Rh, Ir and NiAl, derived from measurements (three are those of functionals that match molecular beams, one of them RPBE), the mean absolute error was 0.41 eV (46% of the mean size) in rev-vdW-DF2, 0.50 (55%) in r²SCAN+rVV10, 0.35 (39%) in optB88-vdW and 0.16 (18%) in RPBE. On average rev-vdW-DF2 put the 7 from the gas 0.56 eV (77%) too low, the 5 splittings on the surface 0.29 eV (31%) too low and the 3 recombinations 0.28 eV (22%) too high. In rev-vdW-DF2, 29 differences between them of over 0.2 eV (0.87 on average) were 58% off, and 86% had the right sign. So rev-vdW-DF2 missed our pass mark (0.2 eV and 25%, with differences under 50% off and 85% right in sign). RPBE met it. Trends between faces are barely tested. No measured case had a halogen, a precursor or a large ligand, or was on Mo or a silicide."], "members": [{"member": "Co(0001)", "note": "The top changes the cell's moment by -2.5 μB in rev-vdW-DF2, but by -0.5 in r²SCAN+rVV10, so their magnetic states may differ.", "rev-vdW-DF2": 1.06, "r²SCAN+rVV10": 1.1, "optB88-vdW": 1.09, "RPBE": 1.13}, {"member": "Cu(111)", "rev-vdW-DF2": 0.91, "r²SCAN+rVV10": 1.01, "optB88-vdW": 0.95, "RPBE": 0.92}, {"member": "Ir(100)", "note": "The minimum just before the top, with the reactants side by side, lies 0.12 eV below them apart, so the barrier from there is that much higher.", "rev-vdW-DF2": 0.37, "r²SCAN+rVV10": 0.41, "optB88-vdW": 0.43, "RPBE": 0.42}, {"member": "Ir(211)", "rev-vdW-DF2": 1.72, "r²SCAN+rVV10": 1.77, "optB88-vdW": 1.8, "RPBE": 2.11}, {"member": "Mo(110)", "rev-vdW-DF2": 1.11, "r²SCAN+rVV10": 1.16, "optB88-vdW": 1.16, "RPBE": 1.13}, {"member": "Mo(111)", "rev-vdW-DF2": 0.73, "r²SCAN+rVV10": 0.74, "optB88-vdW": 0.87, "RPBE": 0.82}, {"member": "Mo(321)", "rev-vdW-DF2": 0.98, "r²SCAN+rVV10": 1.1, "optB88-vdW": 1.02, "RPBE": 1.08}, {"member": "Ni(111)", "rev-vdW-DF2": 1.1, "r²SCAN+rVV10": 1.12, "optB88-vdW": 1.13, "RPBE": 1.11}, {"member": "Pt(111)", "note": "On the lowest proposed path DFT couldn't converge this step's saddle, so the barrier is only an estimate, which may be too high or too low. ", "rev-vdW-DF2": 1.12, "r²SCAN+rVV10": 1.27, "optB88-vdW": 1.1, "RPBE": 1.1}, {"member": "Rh(100)", "rev-vdW-DF2": 0.64, "r²SCAN+rVV10": 0.8, "optB88-vdW": 0.59, "RPBE": 0.56}, {"member": "Rh(111)", "note": "On the lowest proposed path DFT couldn't converge this step's saddle, so the barrier is only an estimate, which may be too high or too low.", "r²SCAN+rVV10": 0.83, "optB88-vdW": 0.8, "RPBE": 0.87}, {"member": "Rh(211)", "rev-vdW-DF2": 1.2, "r²SCAN+rVV10": 1.13, "optB88-vdW": 1.3, "RPBE": 1.46}, {"member": "Ru(0001)", "rev-vdW-DF2": 1.58, "r²SCAN+rVV10": 1.78, "optB88-vdW": 1.59, "RPBE": 1.5}, {"member": "Ru(10-11)", "rev-vdW-DF2": 0.99, "r²SCAN+rVV10": 1.07, "optB88-vdW": 1.0, "RPBE": 1.08}, {"member": "Ru(10-15)", "rev-vdW-DF2": 1.45, "r²SCAN+rVV10": 1.49, "optB88-vdW": 1.53, "RPBE": 1.64}, {"member": "W(110)", "rev-vdW-DF2": 1.18, "r²SCAN+rVV10": 1.24, "optB88-vdW": 1.22, "RPBE": 1.2}]}]}